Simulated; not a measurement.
{"formula": "CsMg4AsP2", "space_group": "P4/mmm", "property": "orbital make-up of the electronic states", "method": {"name": "r²SCAN+rVV10, with Löwdin's projections of the states", "program": "our DFT code", "known_error": "In our tests on 61 crystals, our DFT code and VASP agreed within 0.05 eV on a centre and 1 point on a share nine times in ten, but another choice of orbitals often changes a share by 10 to 60% of itself, and typically moves a centre by 0.1 eV, or by 0.3 for an early metal's d and 0.7 for a metal's p."}, "notes": ["Our DFT code projects the states on free atoms' orbitals, made orthogonal by Löwdin's method, and our own script averages over energy, so counts and shares are approximate.", "A shell's centre is the mean energy of the middle 80% of its filled states, over all its element's atoms, and its marks are the means around their 10% and 90% points. Its count includes its share of the bonds, so a formally empty shell has one too.", "Energies are from the valence-band top, and states are counted down to −17 eV. A shell may have gaps between its marks, so its centre is a mean and needn't be a level. Weight in a distant band can pull a mark far out, and the centre too.", "The shares of the highest filled and the lowest empty state are means over any states that are degenerate with them. Those within 0.3 eV can differ, since a flatter band nearby can outweigh that state.", "The empty d shell of Cs isn't projected on, so the other atoms' shares take in part of that weight.", "These states are calculated without spin–orbit coupling, which would split Cs 5p.", "The remaining notes are on the crystal's structure and ground state.", "The gap in r²SCAN+rVV10 is typically 20 to 30% too narrow, by our tests."], "caution": "Some of these results are doubtful; see the notes after them.", "structure": {"cell": {"a": 4.398, "c": 10.543}, "sites": [["Cs", "1a", 0, 0, 0], ["Mg", "4i", 0, 0.5, 0.3407], ["As", "1b", 0, 0, 0.5], ["P", "2h", 0.5, 0.5, 0.2232]], "relaxed_in": "r²SCAN+rVV10", "starting_structure": "a calculated one from the Open Quantum Materials Database"}, "values": {"filled_shells": {"Cs 5p": {"electrons_per_atom": 6.0, "centre_eV": -8.29, "lower_mark_eV": -8.8, "upper_mark_eV": -8.1}, "As 4s": {"electrons_per_atom": 1.8, "centre_eV": -10.52, "lower_mark_eV": -10.9, "upper_mark_eV": -7.6}, "As 4p": {"electrons_per_atom": 5.1, "centre_eV": -2.47, "lower_mark_eV": -3.9, "upper_mark_eV": -0.5}, "P 3p": {"electrons_per_atom": 4.9, "centre_eV": -1.19, "lower_mark_eV": -2.9, "upper_mark_eV": -0.3}}, "shares_within_0.3_eV_of_the_valence_band_top_percent": {"P 3p": 73, "As 4p": 20, "the rest": 6}, "shares_within_0.3_eV_of_the_conduction_band_bottom_percent": {"P 3p": 2, "As 4s": 1, "the rest": 97}, "shares_of_the_highest_filled_state_percent": {"P 3p": 77, "As 4p": 18, "the rest": 5}, "shares_of_the_lowest_empty_state_percent": {"As 4s": 2, "the rest": 98}}, "ground_state": {"method": "r²SCAN+rVV10", "program": "our DFT code", "energy_above_hull_meV_per_atom": 18, "magnetic_order": "none"}, "notes_on_the_results": {"notes": ["The highest energy at which Cs 5p holds most of the states is −8.06 eV, and the next band begins 3.90 eV above that.", "The rest of the states lies in shells that aren't named, such as most elements' outer s, or in no orbital, as between the atoms. At the conduction-band bottom it is so large that the named shells are a poor description. Most metals' empty p shells aren't projected on, so their neighbours' counts and shares take in part of that weight."]}, "run_times": {"this_property": ["Our DFT code, r²SCAN+rVV10 single point with density of states (8 atoms, 108 k-points, 1,014-point k-mesh for the density of states): 11 s on 16 vCPUs (Intel Xeon)."]}}